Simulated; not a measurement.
{"formula": "Cs2Ag2HgCl6", "space_group": "R-3m", "property": "Bader charges", "method": {"name": "r²SCAN+rVV10, with Bader's analysis of the density", "program": "our DFT code", "known_error": "In our tests on over 100 crystals, our DFT code's and VASP's mean charges of an element differed by 0.01 e in the median, and by about 0.3 e at most, in perchlorates, where our DFT code's match a calculation with all the electrons."}, "notes": ["A Bader charge is not an oxidation state: in a salt it's usually smaller, and in an alloy it also counts how the atoms share the space.", "Our own script averages the atoms' charges, and gives any maximum of the density on a bond between two like atoms of a non-metal or metalloid to those atoms.", "The values leave out spin–orbit coupling.", "The remaining notes are on the crystal's structure and ground state.", "r²SCAN+rVV10 puts Cu's and Ag's filled d levels too high, so such a compound's gap is typically 1 to 2 eV too narrow, and can close."], "structure": {"cell": {"a": 7.799, "c": 19.214}, "sites": [["Cs", "6c", 0, 0, 0.2367], ["Ag", "6c", 0, 0, 0.4265], ["Hg", "3a", 0, 0, 0], ["Cl", "18h", 0.1522, 0.8478, 0.0874]], "relaxed_in": "r²SCAN+rVV10", "starting_structure": "a calculated one from the Alexandria database"}, "values": {"mean_charges_e": {"Cs": 0.89, "Ag": 0.52, "Hg": 0.95, "Cl": -0.63}, "mean_basin_volumes_Å3": {"Cs": 40.3, "Ag": 22.3, "Hg": 19.5, "Cl": 31.7}}, "ground_state": {"method": "r²SCAN+rVV10", "program": "our DFT code", "energy_above_hull_meV_per_atom": 66, "magnetic_order": "none"}, "run_times": {"this_property": ["Our DFT code, r²SCAN+rVV10 single point with Bader charges (11 atoms, 5×5×5 k-mesh): 19 s on 4 vCPUs (Intel Xeon)."]}}